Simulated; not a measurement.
{"formula": "Ca2AuZn7", "space_group": "P-4m2", "property": "plasma frequency and Fermi velocity", "method": {"name": "r²SCAN", "program": "The DFT code and BoltzTraP2 26.3.1", "known_error": "In our tests on 28 metals, its plasma frequencies missed the measured ones by 13% in the median and were mostly too high, most of all in the magnets Fe and FeSn, at 1.7 and 2.6 times the measured."}, "notes": ["BoltzTraP2 interpolated the bands from 1768 irreducible k-points. The sums over the Fermi surface are at 300 K, without spin–orbit coupling. The plasma frequency is Drude's, unscreened. All electrons are taken to have one mean free path λ, which isn't calculated. Correlations that make electrons heavier are left out."], "structure": {"cell": {"a": 4.146, "c": 10.918}, "sites": [["Ca", "2g", 0, 0.5, 0.2538], ["Au", "1a", 0, 0, 0], ["Zn", "1b", 0.5, 0.5, 0], ["Zn", "1c", 0.5, 0.5, 0.5], ["Zn", "1d", 0, 0, 0.5], ["Zn", "2g", 0, 0.5, 0.6328], ["Zn", "2g", 0, 0.5, 0.8583]], "relaxed_in": "r²SCAN", "starting_structure": "a calculated one from the Alexandria database"}, "values": {"plasma_frequency_eV": 6.24, "rms_fermi_velocity_1e5_m_per_s": 7.95, "resistivity_times_mean_free_path_1e-16_ohm_m2": 10.6, "lowest_plasma_frequency_eV": 5.01, "highest_plasma_frequency_eV": 6.77, "resistivity_times_mean_free_path_along_best_axis_1e-16_ohm_m2": 8.88, "resistivity_times_mean_free_path_along_worst_axis_1e-16_ohm_m2": 17.1}, "ground_state": {"method": "r²SCAN", "program": "dft", "energy_above_hull_meV_per_atom": 60, "magnetic_order": "none"}, "notes_on_the_results": {"notes": ["The plasma frequency is 6.77 eV in the ab plane and 5.01 along c, with a root mean square of 6.24. On their own k-mesh, these sums have 0.44 states per eV and atom at the Fermi level.", "The resistivity times λ is 8.88 × 10⁻¹⁶ Ω m² in the ab plane and 17.1 along c, with a harmonic mean of 10.6."]}, "run_times": {"this_property": ["r²SCAN single point with band energies (10 atoms, 256 k-points, bands at 50 k-points): 31 s on 4 vCPUs (AMD EPYC).", "r²SCAN single point with band energies, 10 runs (10 atoms, 256 k-points): from 13 s (bands at 115 k-points) to 32 s (bands at 320 k-points) on 16 vCPUs, summing to 4.4 min.", "BoltzTraP2, band interpolation and Boltzmann transport, 5 runs (10 atoms): from 11 s (9 bands, 50 irreducible k-points) to 33 s (10 bands, 1,768 irreducible k-points) on 4 vCPUs (AMD EPYC), summing to 1.8 min.", "Together these used 80 vCPU-minutes."]}}